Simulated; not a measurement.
{"formula": "Al2TeSe2", "space_group": "I4_1md", "property": "point defect", "of": {"defect": "interstitial H"}, "method": {"name": "DD-RSH-CAM supercell at one k-point, with the atoms held where r²SCAN+rVV10 left them after a search in PBEsol, and corrected for its size", "program": "VASP 6.6.1, with our DFT code for the band gap and the permittivities, and pydefect 0.10.1 for the correction", "known_error": "Hydrogen's levels were 0.13 eV from measured ones on average in eight semiconductors, though in wide gaps it came out deep where a shallow state is also seen."}, "notes": ["Charges from +1 to −1 were calculated, in a supercell of 50 atoms whose images lie 10.7 Å apart. There, at one mean-value k-point, away from Γ, VASP relaxed eleven defect structures with PBEsol, and then, with r²SCAN+rVV10, the best at each charge that the defect held. A relaxation stops, often at its first step in the second functional, once it is predicted to gain under 4 meV more in the first or 8 meV in the second, and that gain is counted. One that runs out of steps may have up to 50 meV left. The size correction (after Kumagai and Oba) uses a static permittivity of 6.8 to 8.1 by axis.", "VASP then ran DD-RSH-CAM on four of the defect's structures and on the perfect cell, with the atoms held. Those are the states that were stable in r²SCAN or might become so, and the hybrid hasn't tested any other charge. The valence-band top is the perfect cell's highest level, moved by r²SCAN's step from its k-point to the true top, and the gap of 3.8 eV is DD-RSH-CAM's by our DFT code. These values leave out spin–orbit coupling, which narrows the ground state's gap by 0.12 eV. DD-RSH-CAM's share of exact exchange falls from 100% at short range to 18% at long range, which is the inverse of the crystal's electronic permittivity, and is half way between at 0.4 Å.", "Only its likeliest places were calculated, so a lower one may have been missed. Only the nearest neighbours are listed, so longer bonds may be left out.", "The remaining notes are on the crystal's structure and ground state.", "The gap in r²SCAN+rVV10 is typically 20 to 30% too narrow, by our tests.", "With spin–orbit coupling a gap in r²SCAN+rVV10 is usually too narrow, so it needn't be nearer the real one than the gap without."], "structure": {"cell": {"a": 7.27, "c": 10.669}, "sites": [["Al", "8b", 0, 0.2213, 0], ["Te", "4a", 0, 0, 0.6017], ["Se", "8b", 0, 0.25, 0.2249]], "relaxed_in": "r²SCAN+rVV10", "starting_structure": "a calculated one, made by putting other elements into a structure from the Materials Project or the Crystallography Open Database and relaxing it with the learned potential PET-OMat"}, "values": {"host_band_gap_eV": 3.78, "stable_charges": [1, -1], "transition_levels": [{"charges": "+1/-1", "above_valence_band_eV": 1.74, "below_conduction_band_eV": 2.05}]}, "ground_state": {"method": "r²SCAN+rVV10", "program": "our DFT code", "energy_above_hull_meV_per_atom": 0, "magnetic_order": "none"}, "notes_on_the_results": {"notes": ["As the Fermi level rises through the gap, the defect's charge goes from +1 to −1. (+1/−1) lies 1.74 eV above the valence-band top and 2.05 eV below the conduction-band bottom. It takes more than one electron at once (negative U), and there the charge 0 lies 0.72 eV higher.", "Counting from the valence-band top, the study from r²SCAN+rVV10's energies, in HSE06's gap of 3.3 eV, has (+1/−1) at 1.39 eV. That puts (+1/−1) 1.90 eV below HSE06's conduction-band bottom.", "At a charge of +1, it has 1 Te at 1.69 Å. At a charge of −1, it has 2 Al at 1.69 to 1.72 Å."]}, "run_times": {"this_property": ["Our DFT code, r²SCAN DFPT permittivity and Born charges with their ground state (10 atoms, 75 k-points, further k-points of its own for the field's response): 16 s on 16 vCPUs (AMD EPYC).", "Our DFT code, RPA@r²SCAN dielectric matrix at one q-point with its ground state (10 atoms, 4 k-points, 1,176 empty bands, 150 eV screening cutoff): 37 s on 16 vCPUs (AMD EPYC).", "Our DFT code, DD-RSH-CAM single point (10 atoms, 75 k-points): 61 s on 16 vCPUs (Intel Xeon 6975P-C).", "Our DFT code, DD-RSH-CAM's screened stand-in single point with band energies (10 atoms, 75 k-points, bands at 2 k-points): 2.0 min on 16 vCPUs (Intel Xeon).", "Our DFT code, r²SCAN single point, 2 runs (10 atoms): 10 s (75 k-points) and 13 s (5×5×5 k-mesh) on 4 vCPUs (AMD EPYC).", "Our DFT code, r²SCAN single point with band energies, 2 runs (10 atoms, 75 k-points): 21 s (bands at 43 k-points) and 21 s (bands at 28 k-points) on 4 vCPUs (AMD EPYC).", "Our DFT code, HSE06 single point with band energies (10 atoms, 75 k-points, bands at 2 k-points): 1.7 min on 16 vCPUs (Intel Xeon).", "Our DFT code, r²SCAN single point with band energies (10 atoms, 75 k-points, bands at 4 k-points): 13 s on 4 vCPUs (Intel Xeon).", "Our DFT code, r²SCAN DFPT Γ-point phonons, permittivity and Born charges with their ground state (10 atoms, 75 k-points, further k-points of its own for the field's response): 65 s on 16 vCPUs (Intel Xeon).", "pydefect, finite-size charge corrections, 22 runs: 1 to 3 s each on 4 vCPUs, summing to 46 s.", "Its runs, timed or not, include those on the perfect crystal, and the semilocal search for the defect's structures."]}}